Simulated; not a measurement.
{"formula": "NH3BH3", "space_group": "Pmn2_1", "property": "spin–orbit splittings at the band edges", "method": {"name": "r²SCAN with spin–orbit coupling", "program": "dft", "known_error": "In our tests on 11 semiconductors with no atom heavier than tellurium, r²SCAN's split-off energies were typically 5% under the measured ones (in Carrier and Wei, arXiv:cond-mat/0403409), while its gaps are usually too narrow, and its spin splittings have had only one test against measurement (Sakano et al., arXiv:1205.3005)."}, "notes": ["The bands, and so the gap, were made self-consistent with spin–orbit coupling, with no atom moved.", "Coordinates of k are in the reciprocal axes of the conventional cell.", "The remaining notes are on the crystal's structure and ground state.", "In a crystal of molecules, the gap in r²SCAN+rVV10 was typically 35 to 45% narrower than by G₀W₀ in our tests."], "values": {"r²SCAN_gap_without_the_coupling_eV": 6.52, "r²SCAN_gap_with_the_coupling_eV": 6.52, "valence_top_at": "Γ", "conduction_bottom_at": "near k = (0, 0.08, 0.42)", "valence_spin_splitting_meV": 0, "valence_spin_splitting_coefficient_α_eV_Å": "under 0.05", "conduction_spin_splitting_meV": 0}, "structure": {"cell": {"a": 5.518, "b": 4.501, "c": 4.902}, "sites": [["N", "2a", 0, 0.2482, 0], ["H", "2a", 0, 0.4724, 0.0273], ["H", "2a", 0, 0.8873, 0.6728], ["H", "4b", 0.1494, 0.1674, 0.0984], ["H", "4b", 0.1812, 0.2605, 0.5809], ["B", "2a", 0, 0.1587, 0.687]], "relaxed_in": "r²SCAN+rVV10", "starting_structure": "a measured one from the Crystallography Open Database"}, "ground_state": {"method": "r²SCAN+rVV10", "program": "dft", "energy_above_hull_meV_per_atom": 48, "magnetic_order": "none"}, "notes_on_the_results": {"notes": ["Without the coupling, neither edge is a threefold level that lies clear of the other bands, so no split-off energy is given.", "Spins at the valence edge: the band's two branches lie within 1 meV of each other. Near Γ they have no splitting that is linear in k, or one with a coefficient under 0.05 eV Å.", "Spins at the conduction edge: the band's two branches lie within 1 meV of each other. The edge lies 0.158 Å⁻¹ from the zone-boundary point k = (0, 0, 0.5), where time reversal makes them meet, and 10 meV lower than the band there. That is more than the splitting, so the edge has been moved by something else, and no linear coefficient describes it.", "The remaining notes are on the crystal's structure and ground state.", "Its volume ends 7% smaller and its cell's b ends 8% shorter than in the measured structure from which it began. The calculation leaves out thermal and zero-point expansion."]}, "run_times": {"this_property": ["r²SCAN single point, 2 runs (16 atoms): 6 s (72 k-points) and 8 s (300 k-points) on 4 vCPUs (AMD EPYC).", "r²SCAN single point with band energies (16 atoms, 72 k-points, bands at 115 k-points): 5 s on 16 vCPUs (AMD EPYC).", "r²SCAN single point with band energies, 2 runs (16 atoms, 72 k-points): 7 s (bands at 18 k-points) and 7 s (bands at 10 k-points) on 4 vCPUs (AMD EPYC).", "r²SCAN+SOC single point with band energies (16 atoms, 72 k-points, with a search for the band edges over many further k-points): 11 s on 16 vCPUs (AMD EPYC).", "Together these used 6.1 vCPU-minutes."]}}